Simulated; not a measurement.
{"formula": "Ca8Pd2Pt", "space_group": "Cm", "property": "Bader charges", "method": {"name": "r²SCAN, with Bader's analysis of the density", "program": "our DFT code", "known_error": "In our tests on over 100 crystals, our DFT code's and VASP's mean charges of an element differed by 0.01 e in the median, and by about 0.3 e at most, in perchlorates, where our DFT code's match a calculation with all the electrons."}, "notes": ["Sites are numbered by element in the order of the structure's list, and are given only where an element's atoms differ by 0.05 e or more.", "A Bader charge is not an oxidation state: in a salt it's usually smaller, and in an alloy it also counts how the atoms share the space.", "Our own script averages the atoms' charges, and gives any maximum of the density on a bond between two like atoms of a non-metal or metalloid to those atoms.", "Electrons between the atoms, as in an electride, count as an atom's unless the density has a maximum there.", "The values leave out spin–orbit coupling."], "values": {"mean_charges_e": {"Ca": 1.1, "Pd": -2.89, "Pt": -2.97}, "charges_of_unlike_sites_e": {"Ca1": 1.2, "Ca2": 1.21, "Ca3": 1.18, "Ca4": 0.91, "Ca5": 1.08}, "mean_basin_volumes_Å3": {"Ca": 21.0, "Pd": 57.6, "Pt": 55.8}}, "structure": {"cell": {"a": 8.63, "b": 13.005, "c": 6.438, "beta": 110.31}, "sites": [["Ca", "2a", 0, 0, 0], ["Ca", "2a", 0.2961, 0, 0.6215], ["Ca", "4b", 0.1372, 0.2972, 0.7887], ["Ca", "4b", 0.355, 0.3695, 0.3882], ["Ca", "4b", 0.4365, 0.1341, 0.1823], ["Pd", "4b", 0.1603, 0.1853, 0.3305], ["Pt", "2a", 0.6411, 0, 0.0098]], "relaxed_in": "r²SCAN", "starting_structure": "a calculated one from the Alexandria database"}, "ground_state": {"method": "r²SCAN", "program": "our DFT code", "energy_above_hull_meV_per_atom": 76, "magnetic_order": "none"}, "run_times": {"this_property": ["Our DFT code, r²SCAN single point with Bader charges (11 atoms, 270 k-points): 30 s on 16 vCPUs (AMD EPYC)."]}}